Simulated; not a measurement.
{"formula": "Ca7LaN3", "space_group": "P3m1", "property": "orbital make-up of the electronic states", "method": {"name": "r²SCAN+rVV10, with Löwdin's projections of the states", "program": "our DFT code", "known_error": "In our tests on 61 crystals, our DFT code and VASP agreed within 0.05 eV on a centre and 1 point on a share nine times in ten, but another choice of orbitals often changes a share by 10 to 60% of itself, and typically moves a centre by 0.1 eV, or by 0.3 for an early metal's d and 0.7 for a metal's p."}, "notes": ["Our DFT code projects the states on free atoms' orbitals, made orthogonal by Löwdin's method, and our own script averages over energy, so counts and shares are approximate."], "caution": "The crystal's structure or ground state is in some doubt; see the notes after the results.", "structure": {"cell": {"a": 7.294, "c": 6.352}, "sites": [["Ca", "1a", 0, 0, 0], ["Ca", "3d", 0.4921, 0.5079, 0.0149], ["Ca", "3d", 0.8426, 0.1574, 0.5779], ["La", "1b", "1/3", "2/3", 0.5851], ["N", "3d", 0.1699, 0.8301, 0.7849]], "relaxed_in": "r²SCAN+rVV10", "starting_structure": "a calculated one from the Alexandria database"}, "values": {"filled_shells": null, "shares_at_the_fermi_level_percent": null}, "ground_state": {"method": "r²SCAN+rVV10", "program": "our DFT code", "energy_above_hull_meV_per_atom": 41, "magnetic_order": "none"}, "notes_on_the_results": {"notes": ["A run for this analysis departs from the ground state's: a moment differs by 0.29 μB. So one of the two isn't converged, or they are in different states. For that reason its figures, which follow, don't count as the crystal's values. Filled states per atom, of the shells that this analysis covers, with their centre, and in brackets their mean energies around the 10% and the 90% mark: La 5d, 1.9 electrons at −2.68 eV (−3.74 to −0.34); La 4f, 0.2 electrons at −2.54 eV (−3.57 to −0.54); N 2p, 4.6 electrons at −2.97 eV (−3.67 to −2.14). Energies are from the Fermi level, and states are counted down to −12 eV. A shell may have gaps between its marks, and a little weight in a distant band can pull either one far out. The d shell of La is wide enough to take in part of its neighbours' states, so its count can be too high. The f shell of La is empty in the free atom, so what is counted in it is mixed in from other states, and depends much on the projection.", "A run for this analysis departs from the ground state's: a moment differs by 0.29 μB. So one of the two isn't converged, or they are in different states. For that reason its figures, which follow, don't count as the crystal's values. States at the Fermi level, per eV and per atom of each element: Ca 3d 0.306, La 5d 0.476, La 4f 0.037 and N 2p 0.070. So the states there are 50% Ca 3d, 11% La 5d, 1% La 4f, 5% N 2p and 33% in other orbitals. The d shells of Ca and La are wide enough to take in part of their neighbours' states, so their shares can be too high. All the states, of both spins, per eV and atom: 0.387 at the Fermi level. Below it they average 0.438 over 0.3 eV and 0.366 over 1.5 eV, and above it 0.428 and 0.913. Within 1.5 eV of the Fermi level, and averaged over about 0.1 eV, that density is highest (1.42) at +1.05 eV, and stays above half of that from +0.43 to +1.48 eV. It is lowest (0.12) at −1.45 eV.", "The remaining notes are on the crystal's structure and ground state.", "No moments are counted, by the atomic spheres and the net moment, but the run that gives the ground state's energy is spin-polarised, which the real crystal may not be. Its spin density's absolute value adds up to 0.19 μB per atom. Other results here may be for a state without spin."]}, "run_times": {"this_property": ["Our DFT code, r²SCAN+rVV10 single point with density of states, 4 runs (11 atoms, 11×11×11 k-mesh for the density of states, spin-polarised): from 1.7 min (6×6×6 k-mesh) to 3.3 min (9×9×9 k-mesh) on 16 vCPUs (AMD EPYC), summing to 9.7 min.", "Of these, the runs added for the analysis of the shells (methods run: r²SCAN+rVV10) used 74 vCPU-minutes.", "Of these, the runs added for the analysis of the Fermi level (methods run: r²SCAN+rVV10) used 82 vCPU-minutes.", "A calculation may also rest on runs that weren't added for it."]}}